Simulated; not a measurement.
{"formula": "CuTe2", "space_group": "Pa-3", "property": "surface energy and work function", "of": {"face": "(1 1 0)", "terminations": ["Te, with CuTe at 1.17 Å beneath it as cut", "CuTe, with Te at 1.17 Å beneath it as cut"]}, "method": {"name": "r²SCAN on a slab", "program": "dft", "known_error": "In our r²SCAN tests, work functions were 0.2 eV too low on average and up to 0.7 (37 faces of 16 crystals), and five elements' mean surface energies within 21% of measurement; compounds' are untested."}, "notes": ["The surface stress is rough: in our test on one face of a metal, it went from 0.8 to 1.9 N/m with the mesh and the thickness.", "The cut breaks 11.2 Cu–Te (2.76 Å) and 1.6 Te–Te (2.78 Å) bonds per nm², for the two new faces together.", "The slab's two sides differ, so its energy and stress are their means, and any pair of numbers is in the order of the terminations.", "The slab is bare and stoichiometric. A learned potential (PET-OMat) chose its cut and starting positions, from which r²SCAN relaxed it, with its middle held. A reconstruction may have been missed, and no other thickness was tried.", "The values leave out spin–orbit coupling.", "The remaining notes are on the crystal's structure and ground state.", "A real form can lie above another if it is made at high pressure or temperature. DFT can also misrank two forms, as r²SCAN puts rutile above anatase, and hcp Co above bcc."], "caution": "Some of these results are doubtful; see the notes after them.", "structure": {"cell": {"a": 6.638}, "sites": [["Cu", "4a", 0, 0, 0], ["Te", "8c", 0.3792, 0.3792, 0.3792]], "relaxed_in": "r²SCAN", "starting_structure": "a calculated one from the Materials Project", "slab": {"atoms": 36, "thickness_A": 14.1, "surface_cell": {"a": 6.64, "b": 9.39, "gamma": 90.0}}}, "values": {"mean_surface_energy_J_per_m2": 0.32, "work_function_eV": [4.98, 5.06], "mean_tensile_surface_stress_averaged_over_directions_N_per_m": 0.3, "outer_atoms_move_out_from_slab_middle_A": [{"Te": {"least": -0.07, "greatest": 0.07}}, {"Cu": {"least": -1.23, "greatest": -0.5}, "Te": 0.07}]}, "ground_state": {"method": "r²SCAN", "program": "dft", "energy_above_hull_meV_per_atom": 56, "magnetic_order": "none"}, "notes_on_the_results": {"notes": ["Relaxing forms new Te–Te bonds of 2.86 Å in place of severed ones.", "It moves Cu atoms by up to 1.4 Å, so the values are of a face that has rearranged, and may no longer end as it was cut.", "The atoms of so soft a crystal can stay where the learned potential left them, with forces under the limit, so the outer atoms' moves are unsure.", "Another cut of this face gives 0.28 J/m².", "Another cut of this face, which the learned potential puts about as low or lower, wasn't calculated to the end or failed a check.", "The remaining notes are on the crystal's structure and ground state.", "Another structure of this formula, one built by analogy with a form of AuTe₂, in space group P2/c, lies 20 meV per atom below the crystal."]}, "run_times": {"this_property": ["The learned potential PET-OMat, first guess at the structure, which DFT may not use (12 atoms): 9 s on 4 vCPUs (AMD EPYC).", "The learned potential PET-OMat, screening and relaxations of candidate slabs, 3 runs (at most 112 atoms): from 57 s (1 face) to 4.5 min (8 faces) on 16 vCPUs, summing to 7.5 min.", "r²SCAN relaxation in a fixed cell, 8 runs (cell with vacuum): from 65 s (24 atoms, 36 k-points, 5 steps) to 8.4 min (72 atoms, 12 k-points, 15 steps) on 16 vCPUs (AMD EPYC), summing to 26 min.", "r²SCAN single point, 12 runs: from 21 s (12 atoms, 810 k-points) to 3.1 min (72 atoms, 27 k-points, cell with vacuum) on 16 vCPUs (AMD EPYC), summing to 19 min.", "Together these used 14 vCPU-hours.", "These runs were for 8 cuts of its faces together."]}}